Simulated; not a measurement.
{"material": "IrGe on InAs(001)", "family": "semiconductors under one contact", "design": {"semiconductor": "InAs", "face": "(001)", "contact": "IrGe"}, "name": "IrGe on InAs(001)", "semiconductor": "InAs", "semiconductor_face": "(001)", "contact": "IrGe", "contact_structure": "MnP type", "contact_space_group": "Pnma", "spin": "none, so any magnetic order is left out", "terminating_element": null, "segregated_element": null, "method": "Periodic cells of alternating semiconductor and contact, each with two interfaces and its own orientation of the contact, which takes the strain. The learned potential PET-MAD chose each cell's endings and arrangement. Our DFT code then relaxed all but the semiconductor's middle in r²SCAN (PAW, 480 eV). A barrier joins r²SCAN's Fermi level to the bulk's HSE06 band edges through the electrostatic potential in that middle, with spin–orbit coupling in the valence edge. It and the interface energy are means of the cell's two interfaces. The interface energy is against the bulk semiconductor and the strained contact, whose strain energy is the learned potential's, at the chemical potentials given, which are in the middle of any range that is left free, and against the pure element for any added atoms. That with no reservoir has each cell at the potentials that favour it least, of those that the two crystals allow. A relaxation has settled once its forces are under 0.12 eV/Å and the next step promises under 0.03 eV, or once they are under 0.35 eV/Å and two steps have gained under 0.03 eV.", "check_against_measurements": {"summary": "The calculated electron barriers were compared with 84 published values, for cleanly laid metals and a few silicides on 16 semiconductors, and their difference between two semiconductors under one contact was 0.42 eV off (root mean square), or 0.38 eV without two partly finished cases. Diamond, SiC, GaN and ZnO were then set aside, as their barriers had been 0.6 to 1.2 eV off in separate checks of changing the contact, and on the other eleven it was 0.30 eV off, against 0.58 eV for predicting none, with barriers that were 0.16 eV too low on average, and nearly 0.4 eV on ZnS, ZnTe and CdTe. The difference between two contacts on one III–V crystal was worse than predicting none, and so was that between two nitrides or other such compounds on Si or Ge. On Ge, counting a later comparison, six of the seven contacts that were calculated under 0.35 eV measure 0.49 to 0.60. The ordered alloys, InAs, GaSb, AlSb, AlP, BP, BAs, BeTe, CdSe, the polar faces of CdS, compound contacts on any of these but Si and Ge, hole barriers, interface energies and the effect of changing the face are unchecked.", "properties": {"electron barrier": {"bar": "missed, with an error in a change of 0.42 eV, against a bar of 0.40 and 1.50 for predicting no change, once two partly finished cases are counted", "least_change_taken_as_resolved": "0.45 eV"}}, "failed": {"a barrier's change between two contacts on one III–V crystal": "an error in a change of 0.22 eV, against a bar of 0.40 and 0.17 for predicting no change", "a barrier's change between two nitrides or other such compounds on Si or Ge": "an error in a change of 0.36 eV, against a bar of 0.40 and 0.26 for predicting no change"}}, "notes": ["arsenic's chemical potential is against its layers as r²SCAN relaxed them, which lie much further apart than in grey arsenic", "every interface is clean and at 0 K; the search lets the outer 3 to 4 Å of each crystal mix, which for a reactive metal can take up most or all of the contact, as that may be only 11 Å thick", "the search is short and can miss the lowest arrangement, and the barriers have no image lowering or band bending", "the k-mesh is shifted to leave out the zone's centre, so states at a band's very edge aren't sampled; a negative barrier means that the Fermi level lies in the band, and its size is rough", "VASP supplied the band edges' small steps from the k-mesh to the true extrema, and the spin–orbit shift"], "caution": "Some of these results are doubtful; see the notes after them.", "electron_barrier_eV": -0.3, "hole_barrier_eV": 0.54, "hse06_band_gap_eV": 0.25, "interface_energy_J_per_m2": 0.87, "interface_energy_with_no_reservoir_J_per_m2": 1.08, "values_are": "means over the cells", "cells_without_a_result": 0, "barrier_standard_error_eV": 0.1, "barrier_standard_error_is": "from the 0.14 eV by which such a contact's cells usually scatter", "chemical_potentials_against_the_elements_eV": {"In": -0.39, "As": -0.39, "Ir": -0.33, "Ge": -0.33}, "cells": [{"contact_face": "(100)", "contact_strains_percent": [2.5, -2.8], "area_angstrom2": 111.9, "formula": "As54Ge47In48Ir50", "electron_barrier_eV": -0.28, "hole_barrier_eV": 0.53, "interface_energy_J_per_m2": 0.86, "k_mesh": [4, 2, 1], "largest_force_eV_per_angstrom": 0.064, "relaxation_settled": true, "thickest_mixed_layer_angstrom": 0.0, "contact_atoms": 97, "contact_atoms_over_3.6_angstrom_from_the_semiconductors": 58, "structure_from_the_learned_potential": {"lattice_angstrom": [[4.319, 4.319, 0.0], [-12.957, 12.957, 0.0], [-2.075, 1.161, 39.284]], "species": ["Ge", "Ge", "Ge", "Ge", "Ge", "Ge", "Ge", "Ge", "Ge", "Ge", "Ir", "Ir", "Ir", "Ir", "Ir", "Ir", "Ir", "Ir", "Ir", "Ir", "Ge", "Ge", "As", "As", "As", "As", "As", "As", "In", "In", "In", "In", "In", "In", "As", "As", "As", "As", "As", "As", "In", "In", "In", "In", "In", "In", "As", "As", "As", "As", "As", "As", "In", "In", "In", "In", "In", "In", "As", "As", "As", "As", "As", "As", "In", "In", "In", "In", "In", "In", "As", "As", "As", "As", "As", "As", "In", "In", "In", "In", "In", "In", "As", "As", "As", "As", "As", "As", "In", "In", "In", "In", "In", "In", "As", "As", "As", "As", "As", "As", "In", "In", "In", "In", "In", "In", "As", "As", "As", "As", "As", "As", "In", "In", "In", "In", "In", "In", "As", "As", "As", "As", "As", "As", "Ge", "Ge", "Ge", "Ge", "Ge", "Ir", "Ir", "Ir", "Ir", "Ir", "Ir", "Ir", "Ir", "Ir", "Ir", "Ge", "Ge", "Ge", "Ge", "Ge", "Ge", "Ge", "Ge", "Ge", "Ge", "Ir", "Ir", "Ir", "Ir", "Ir", "Ir", "Ir", "Ir", "Ir", "Ir", "Ge", "Ge", "Ge", "Ge", "Ge", "Ge", "Ge", "Ge", "Ge", "Ge", "Ir", "Ir", "Ir", "Ir", "Ir", "Ir", "Ir", "Ir", "Ir", "Ir", "Ge", "Ge", "Ge", "Ge", "Ge", "Ge", "Ge", "Ge", "Ge", "Ge", "Ir", "Ir", "Ir", "Ir", "Ir", "Ir", "Ir", "Ir", "Ir", "Ir"], "cartesian_positions_angstrom": [[-9.809, 10.728, -16.21], [-7.181, 8.136, -16.153], [-4.591, 5.569, -16.169], [-2.007, 3.001, -16.186], [-12.356, 13.357, -16.129], [-6.367, 11.576, -15.544], [-3.773, 8.99, -15.493], [1.458, 3.853, -15.502], [-1.13, 6.394, -15.498], [-9.047, 14.149, -15.4], [-7.318, 15.757, -14.416], [3.105, 5.505, -14.434], [0.518, 8.074, -14.412], [-3.379, 6.796, -14.382], [-8.558, 11.889, -14.371], [-4.698, 13.227, -14.378], [-6.001, 9.375, -14.35], [-0.7, 4.18, -14.362], [-11.247, 14.685, -14.276], [-2.105, 10.698, -14.2], [-1.687, 8.398, -13.599], [-6.955, 13.542, -13.582], [-9.421, 16.28, -13.442], [0.869, 5.904, -13.388], [-4.41, 11.052, -13.355], [-7.802, 10.179, -12.788], [-4.964, 7.738, -12.799], [-0.234, 2.476, -12.69], [-2.518, 5.127, -12.459], [-10.316, 12.198, -12.328], [2.143, 2.261, -11.369], [-2.537, 10.672, -11.254], [1.956, 6.357, -10.954], [-6.047, 10.789, -10.838], [-2.221, 8.332, -10.18], [-6.377, 13.269, -10.166], [-2.289, 4.439, -9.93], [-10.65, 13.015, -9.913], [-6.469, 8.488, -9.697], [2.123, 4.189, -9.644], [-0.226, 8.707, -8.499], [-8.391, 12.962, -8.487], [-4.167, 8.553, -8.372], [-4.421, 13.014, -8.359], [-12.853, 12.902, -8.348], [-0.148, 4.352, -8.301], [-8.634, 10.862, -6.882], [-8.609, 15.062, -6.877], [-4.315, 6.426, -6.847], [-4.323, 10.782, -6.907], [-0.01, 2.138, -6.885], [-0.019, 6.556, -6.9], [-2.16, 10.797, -5.344], [-6.478, 10.797, -5.344], [2.16, 6.478, -5.344], [-2.16, 6.478, -5.344], [-10.797, 10.797, -5.344], [2.16, 2.16, -5.344], [-6.478, 8.638, -3.818], [-6.478, 12.957, -3.818], [-2.16, 4.319, -3.818], [-2.16, 8.638, -3.818], [-10.797, 12.957, -3.818], [2.16, 4.319, -3.818], [0.0, 8.638, -2.29], [-4.319, 8.638, -2.29], [-8.638, 17.276, -2.29], [0.0, 4.319, -2.29], [-4.319, 12.957, -2.29], [-8.638, 12.957, -2.29], [-4.319, 6.478, -0.764], [-4.319, 10.797, -0.764], [0.0, 2.16, -0.764], [0.0, 6.478, -0.764], [-8.638, 10.797, -0.764], [-8.638, 15.116, -0.764], [2.16, 6.478, 0.764], [-2.16, 6.478, 0.764], [-10.797, 10.797, 0.764], [2.16, 2.16, 0.764], [-2.16, 10.797, 0.764], [-6.478, 10.797, 0.764], [-2.16, 4.319, 2.29], [-2.16, 8.638, 2.29], [-10.797, 12.957, 2.29], [2.16, 4.319, 2.29], [-6.478, 8.638, 2.29], [-6.478, 12.957, 2.29], [-8.638, 17.276, 3.818], [0.0, 4.319, 3.818], [-4.319, 12.957, 3.818], [-8.638, 12.957, 3.818], [0.0, 8.638, 3.818], [-4.319, 8.638, 3.818], [0.0, 2.16, 5.344], [0.0, 6.478, 5.344], [-8.638, 10.797, 5.344], [-8.638, 15.116, 5.344], [-4.319, 6.478, 5.344], [-4.319, 10.797, 5.344], [-10.806, 10.881, 6.842], [2.156, 2.195, 6.85], [-2.154, 10.849, 6.889], [-6.466, 10.76, 6.848], [2.179, 6.42, 6.869], [-2.181, 6.472, 6.833], [-6.634, 12.988, 8.307], [-2.116, 4.297, 8.344], [-2.204, 8.635, 8.364], [-10.743, 13.028, 8.454], [2.044, 4.269, 8.491], [-6.335, 8.676, 8.505], [0.008, 7.905, 9.584], [-4.398, 12.962, 9.623], [-0.044, 0.107, 9.87], [-0.141, 5.046, 9.948], [-8.625, 12.917, 10.087], [-4.119, 8.232, 10.191], [-4.15, 10.865, 11.268], [-6.036, 6.508, 11.8], [-1.309, 1.554, 12.048], [-7.71, 16.265, 12.19], [-9.315, 9.421, 12.157], [0.307, 8.341, 12.207], [-0.519, 4.957, 12.617], [-8.453, 12.812, 12.731], [-3.189, 7.556, 12.754], [-5.885, 10.07, 12.943], [1.96, 2.438, 13.051], [-6.797, 14.465, 13.644], [1.193, 6.555, 13.633], [-4.227, 11.866, 13.658], [-1.5, 9.216, 13.652], [-2.72, 5.346, 13.676], [-10.651, 13.148, 13.728], [-8.071, 10.608, 13.747], [3.542, 4.168, 13.767], [-0.278, 2.799, 13.808], [-5.495, 7.841, 13.735], [-3.773, 9.591, 14.753], [-1.089, 6.993, 14.741], [-6.389, 12.239, 14.801], [-8.968, 14.839, 14.852], [1.319, 4.419, 14.915], [-7.252, 8.734, 15.496], [-9.842, 11.358, 15.516], [-4.609, 6.152, 15.483], [-2.052, 3.558, 15.534], [0.512, 0.972, 15.592], [-7.607, 10.959, 16.534], [-10.217, 13.556, 16.546], [0.135, 3.175, 16.622], [-2.407, 5.788, 16.488], [-5.015, 8.38, 16.51], [-4.548, 11.414, 16.499], [-7.152, 14.027, 16.491], [3.187, 3.637, 16.562], [0.609, 6.268, 16.509], [-1.948, 8.831, 16.449], [-9.257, 9.309, 17.566], [-11.861, 11.904, 17.6], [-1.508, 1.538, 17.618], [-4.072, 4.168, 17.56], [-6.654, 6.72, 17.535], [-5.809, 10.174, 18.261], [-8.391, 12.769, 18.266], [1.954, 2.39, 18.323], [-0.628, 5.019, 18.288], [-3.206, 7.604, 18.227], [-4.172, 11.811, 19.321], [-6.765, 14.406, 19.3], [3.591, 4.035, 19.326], [1.01, 6.656, 19.296], [-1.578, 9.238, 19.262], [-8.017, 10.559, 19.323], [-10.595, 13.139, 19.332], [-0.258, 2.807, 19.372], [-2.832, 5.409, 19.299], [-5.417, 7.964, 19.295], [-6.372, 12.192, 20.344], [-8.97, 14.791, 20.376], [1.386, 4.443, 20.367], [-1.195, 7.04, 20.338], [-3.785, 9.608, 20.329], [-7.226, 8.73, 21.045], [-9.832, 11.342, 21.059], [0.496, 0.963, 21.054], [-2.058, 3.579, 21.065], [-4.659, 6.154, 21.024], [-7.608, 10.947, 22.104], [-10.26, 13.576, 22.113], [0.163, 3.174, 22.151], [-2.446, 5.798, 22.087], [-5.001, 8.359, 22.083], [-4.565, 11.418, 22.16], [-7.148, 13.994, 22.091], [3.15, 3.657, 22.114], [0.623, 6.247, 22.069], [-1.979, 8.835, 22.052]]}, "structure_relaxed_in_r2scan": {"lattice_angstrom": [[4.319, 4.319, 0.0], [-12.957, 12.957, 0.0], [-2.071, 1.181, 39.353]], "species": ["Ge", "Ge", "Ge", "Ge", "Ge", "Ge", "Ge", "Ge", "Ge", "Ge", "Ir", "Ir", "Ir", "Ir", "Ir", "Ir", "Ir", "Ir", "Ir", "Ir", "Ge", "Ge", "As", "As", "As", "As", "As", "As", "In", "In", "In", "In", "In", "In", "As", "As", "As", "As", "As", "As", "In", "In", "In", "In", "In", "In", "As", "As", "As", "As", "As", "As", "In", "In", "In", "In", "In", "In", "As", "As", "As", "As", "As", "As", "In", "In", "In", "In", "In", "In", "As", "As", "As", "As", "As", "As", "In", "In", "In", "In", "In", "In", "As", "As", "As", "As", "As", "As", "In", "In", "In", "In", "In", "In", "As", "As", "As", "As", "As", "As", "In", "In", "In", "In", "In", "In", "As", "As", "As", "As", "As", "As", "In", "In", "In", "In", "In", "In", "As", "As", "As", "As", "As", "As", "Ge", "Ge", "Ge", "Ge", "Ge", "Ir", "Ir", "Ir", "Ir", "Ir", "Ir", "Ir", "Ir", "Ir", "Ir", "Ge", "Ge", "Ge", "Ge", "Ge", "Ge", "Ge", "Ge", "Ge", "Ge", "Ir", "Ir", "Ir", "Ir", "Ir", "Ir", "Ir", "Ir", "Ir", "Ir", "Ge", "Ge", "Ge", "Ge", "Ge", "Ge", "Ge", "Ge", "Ge", "Ge", "Ir", "Ir", "Ir", "Ir", "Ir", "Ir", "Ir", "Ir", "Ir", "Ir", "Ge", "Ge", "Ge", "Ge", "Ge", "Ge", "Ge", "Ge", "Ge", "Ge", "Ir", "Ir", "Ir", "Ir", "Ir", "Ir", "Ir", "Ir", "Ir", "Ir"], "cartesian_positions_angstrom": [[-9.827, 10.713, -16.264], [-7.17, 8.142, -16.24], [-4.578, 5.524, -16.222], [-1.954, 2.964, -16.215], [-12.375, 13.335, -16.217], [-6.364, 11.548, -15.613], [-3.765, 8.979, -15.557], [1.496, 3.821, -15.549], [-1.135, 6.338, -15.541], [-9.046, 14.115, -15.502], [-7.351, 15.705, -14.494], [3.13, 5.446, -14.427], [0.493, 8.008, -14.453], [-3.415, 6.81, -14.403], [-8.531, 11.839, -14.409], [-4.705, 13.152, -14.395], [-6.008, 9.335, -14.377], [-0.646, 4.121, -14.365], [-11.252, 14.623, -14.36], [-2.118, 10.644, -14.23], [-1.684, 8.353, -13.63], [-6.96, 13.524, -13.642], [-9.46, 16.182, -13.446], [0.897, 5.861, -13.405], [-4.417, 10.99, -13.38], [-7.812, 10.141, -12.828], [-4.979, 7.715, -12.801], [-0.117, 2.418, -12.683], [-2.5, 5.085, -12.566], [-10.356, 12.376, -12.5], [2.265, 2.356, -11.268], [-2.549, 10.663, -11.285], [1.979, 6.373, -11.021], [-6.058, 10.797, -10.887], [-2.246, 8.32, -10.164], [-6.381, 13.277, -10.168], [-2.297, 4.469, -9.981], [-10.658, 12.998, -9.978], [-6.477, 8.494, -9.709], [2.141, 4.287, -9.564], [-0.221, 8.705, -8.521], [-8.413, 12.955, -8.516], [-4.191, 8.557, -8.37], [-4.427, 13.026, -8.368], [-12.81, 12.935, -8.335], [-0.183, 4.365, -8.321], [-8.637, 10.871, -6.87], [-8.608, 15.064, -6.881], [-4.315, 6.423, -6.843], [-4.328, 10.792, -6.897], [-0.004, 2.167, -6.864], [-0.023, 6.568, -6.891], [-2.16, 10.797, -5.344], [-6.478, 10.797, -5.344], [2.16, 6.478, -5.344], [-2.16, 6.478, -5.344], [-10.797, 10.797, -5.344], [2.16, 2.16, -5.344], [-6.478, 8.638, -3.818], [-6.478, 12.957, -3.818], [-2.16, 4.319, -3.818], [-2.16, 8.638, -3.818], [-10.797, 12.957, -3.818], [2.16, 4.319, -3.818], [0.0, 8.638, -2.29], [-4.319, 8.638, -2.29], [-8.638, 17.276, -2.29], [0.0, 4.319, -2.29], [-4.319, 12.957, -2.29], [-8.638, 12.957, -2.29], [-4.319, 6.478, -0.764], [-4.319, 10.797, -0.764], [0.0, 2.16, -0.764], [0.0, 6.478, -0.764], [-8.638, 10.797, -0.764], [-8.638, 15.116, -0.764], [2.16, 6.478, 0.764], [-2.16, 6.478, 0.764], [-10.797, 10.797, 0.764], [2.16, 2.16, 0.764], [-2.16, 10.797, 0.764], [-6.478, 10.797, 0.764], [-2.16, 4.319, 2.29], [-2.16, 8.638, 2.29], [-10.797, 12.957, 2.29], [2.16, 4.319, 2.29], [-6.478, 8.638, 2.29], [-6.478, 12.957, 2.29], [-8.638, 17.276, 3.818], [0.0, 4.319, 3.818], [-4.319, 12.957, 3.818], [-8.638, 12.957, 3.818], [0.0, 8.638, 3.818], [-4.319, 8.638, 3.818], [0.0, 2.16, 5.344], [0.0, 6.478, 5.344], [-8.638, 10.797, 5.344], [-8.638, 15.116, 5.344], [-4.319, 6.478, 5.344], [-4.319, 10.797, 5.344], [-10.81, 10.88, 6.854], [2.162, 2.203, 6.866], [-2.155, 10.85, 6.896], [-6.465, 10.76, 6.858], [2.18, 6.426, 6.899], [-2.182, 6.477, 6.858], [-6.601, 12.986, 8.307], [-2.11, 4.308, 8.366], [-2.233, 8.65, 8.376], [-10.744, 13.03, 8.45], [2.054, 4.27, 8.517], [-6.311, 8.671, 8.504], [-0.009, 7.905, 9.569], [-4.364, 12.925, 9.619], [-0.027, 0.168, 9.901], [-0.135, 5.059, 10.002], [-8.608, 12.83, 10.081], [-4.131, 8.137, 10.229], [-4.248, 10.834, 11.27], [-6.092, 6.488, 11.855], [-1.349, 1.499, 12.091], [-7.676, 16.229, 12.182], [-9.254, 9.463, 12.132], [0.281, 8.384, 12.208], [-0.527, 4.974, 12.678], [-8.401, 12.805, 12.745], [-3.145, 7.572, 12.768], [-5.872, 10.032, 12.983], [1.968, 2.387, 13.071], [-6.742, 14.437, 13.65], [1.15, 6.6, 13.641], [-4.256, 11.872, 13.66], [-1.51, 9.22, 13.703], [-2.737, 5.358, 13.709], [-10.606, 13.1, 13.747], [-8.059, 10.609, 13.789], [3.569, 4.093, 13.745], [-0.269, 2.782, 13.798], [-5.438, 7.808, 13.775], [-3.789, 9.588, 14.791], [-1.126, 6.988, 14.8], [-6.4, 12.222, 14.851], [-8.939, 14.772, 14.88], [1.321, 4.43, 14.884], [-7.274, 8.712, 15.525], [-9.842, 11.303, 15.575], [-4.624, 6.135, 15.567], [-2.069, 3.541, 15.537], [0.512, 0.958, 15.6], [-7.591, 10.946, 16.583], [-10.206, 13.522, 16.565], [0.137, 3.197, 16.612], [-2.386, 5.766, 16.536], [-5.028, 8.383, 16.553], [-4.549, 11.38, 16.515], [-7.163, 13.981, 16.535], [3.179, 3.616, 16.534], [0.611, 6.23, 16.523], [-1.982, 8.82, 16.5], [-9.243, 9.286, 17.598], [-11.865, 11.888, 17.611], [-1.492, 1.534, 17.606], [-4.077, 4.14, 17.581], [-6.654, 6.724, 17.583], [-5.788, 10.168, 18.306], [-8.399, 12.742, 18.322], [1.96, 2.383, 18.314], [-0.622, 5.0, 18.316], [-3.213, 7.59, 18.279], [-4.148, 11.799, 19.342], [-6.752, 14.399, 19.322], [3.598, 4.032, 19.306], [1.026, 6.639, 19.308], [-1.57, 9.239, 19.293], [-8.017, 10.517, 19.364], [-10.628, 13.126, 19.352], [-0.262, 2.767, 19.367], [-2.842, 5.369, 19.336], [-5.428, 7.943, 19.347], [-6.365, 12.176, 20.36], [-8.978, 14.779, 20.38], [1.379, 4.415, 20.362], [-1.192, 7.024, 20.348], [-3.778, 9.587, 20.377], [-7.223, 8.71, 21.089], [-9.836, 11.326, 21.077], [0.478, 0.939, 21.073], [-2.067, 3.561, 21.074], [-4.649, 6.129, 21.068], [-7.586, 10.96, 22.138], [-10.256, 13.56, 22.126], [0.155, 3.172, 22.139], [-2.416, 5.795, 22.126], [-4.987, 8.346, 22.135], [-4.554, 11.421, 22.185], [-7.146, 13.992, 22.119], [3.127, 3.642, 22.101], [0.616, 6.234, 22.086], [-1.937, 8.796, 22.094]]}}, {"contact_face": "(100)", "contact_strains_percent": [1.5, -1.8], "area_angstrom2": 111.9, "formula": "As53Ge42In48Ir40", "electron_barrier_eV": -0.31, "hole_barrier_eV": 0.56, "interface_energy_J_per_m2": 0.89, "rough_electron_barriers_at_the_semiconductors_upper_and_lower_faces_from_the_field_in_its_middle_eV": [-0.38, -0.23], "k_mesh": [4, 2, 1], "largest_force_eV_per_angstrom": 0.056, "relaxation_settled": true, "thickest_mixed_layer_angstrom": 0.6, "contact_atoms": 82, "contact_atoms_over_3.6_angstrom_from_the_semiconductors": 44, "structure_from_the_learned_potential": {"lattice_angstrom": [[4.319, 8.638, 0.0], [-8.638, 8.638, 0.0], [-1.059, 4.006, 37.372]], "species": ["Ge", "Ge", "Ge", "Ge", "Ge", "Ge", "Ge", "Ge", "Ge", "Ge", "Ir", "Ir", "Ir", "Ir", "Ir", "Ir", "Ir", "Ir", "Ir", "Ir", "Ge", "Ge", "Ge", "Ge", "Ge", "As", "As", "As", "As", "As", "In", "In", "In", "In", "In", "In", "As", "As", "As", "As", "As", "As", "In", "In", "In", "In", "In", "In", "As", "As", "As", "As", "As", "As", "In", "In", "In", "In", "In", "In", "As", "As", "As", "As", "As", "As", "In", "In", "In", "In", "In", "In", "As", "As", "As", "As", "As", "As", "In", "In", "In", "In", "In", "In", "As", "As", "As", "As", "As", "As", "In", "In", "In", "In", "In", "In", "As", "As", "As", "As", "As", "As", "In", "In", "In", "In", "In", "In", "As", "As", "As", "As", "As", "As", "In", "In", "In", "In", "In", "In", "As", "As", "As", "As", "Ge", "Ge", "Ge", "As", "Ge", "As", "Ge", "Ge", "Ge", "Ir", "Ir", "Ir", "Ir", "Ir", "Ir", "Ir", "Ir", "Ir", "Ir", "Ge", "Ge", "Ge", "Ge", "Ge", "Ge", "Ge", "Ge", "Ge", "Ge", "Ir", "Ir", "Ir", "Ir", "Ir", "Ir", "Ir", "Ir", "Ir", "Ir", "Ge", "Ge", "Ge", "Ge", "Ge", "Ge", "Ge", "Ge", "Ge", "Ge", "Ir", "Ir", "Ir", "Ir", "Ir", "Ir", "Ir", "Ir", "Ir", "Ir"], "cartesian_positions_angstrom": [[-7.44, 7.853, -16.823], [-0.563, 6.063, -16.893], [-1.413, 9.574, -16.801], [0.326, 2.654, -16.757], [-2.222, 13.018, -16.716], [-5.665, 13.983, -16.213], [-3.935, 6.938, -16.192], [-4.967, 10.482, -16.043], [-3.136, 3.48, -16.079], [2.01, 8.589, -16.089], [-1.626, 7.628, -15.135], [-3.438, 14.635, -15.037], [-0.916, 4.198, -15.058], [0.261, 10.006, -15.033], [-5.696, 8.301, -14.972], [-6.69, 12.057, -14.967], [1.089, 6.407, -15.021], [-0.054, 0.527, -14.942], [-4.901, 4.967, -14.91], [-2.562, 11.118, -14.751], [-3.446, 8.938, -14.266], [-4.393, 12.578, -14.187], [-1.739, 2.065, -14.091], [-2.616, 5.614, -14.018], [3.325, 7.154, -13.916], [-6.909, 9.985, -13.588], [-6.088, 6.472, -13.39], [0.012, 8.056, -13.436], [-0.585, 11.623, -13.376], [0.629, 4.69, -13.281], [-2.938, 10.884, -11.762], [-2.248, 6.45, -11.516], [-2.172, 2.226, -11.504], [3.022, 6.587, -11.264], [-5.804, 10.73, -11.244], [-2.727, 15.113, -10.947], [-2.216, 8.713, -10.163], [-6.428, 13.0, -9.981], [-2.202, 12.772, -9.93], [2.142, 8.713, -9.946], [-2.146, 4.33, -9.917], [-6.467, 8.687, -9.701], [-0.079, 8.636, -8.51], [0.048, 4.365, -8.432], [-0.018, 12.879, -8.408], [-4.216, 8.572, -8.364], [-4.331, 12.916, -8.344], [4.247, 8.735, -8.298], [0.0, 2.255, -6.844], [-0.008, 6.519, -6.917], [-0.009, 10.735, -6.892], [-4.306, 6.407, -6.883], [-4.308, 10.748, -6.854], [-4.324, 15.126, -6.883], [-6.478, 6.478, -5.344], [-6.478, 10.797, -5.344], [2.16, 6.478, -5.344], [-2.16, 2.16, -5.344], [-2.16, 6.478, -5.344], [-2.16, 10.797, -5.344], [-6.478, 8.638, -3.818], [-6.478, 12.957, -3.818], [2.16, 8.638, -3.818], [-2.16, 4.319, -3.818], [-2.16, 8.638, -3.818], [-2.16, 12.957, -3.818], [0.0, 12.957, -2.29], [-4.319, 8.638, -2.29], [-4.319, 12.957, -2.29], [-4.319, 17.276, -2.29], [0.0, 4.319, -2.29], [0.0, 8.638, -2.29], [-4.319, 6.478, -0.764], [-4.319, 10.797, -0.764], [-4.319, 15.116, -0.764], [0.0, 2.16, -0.764], [0.0, 6.478, -0.764], [0.0, 10.797, -0.764], [-2.16, 2.16, 0.764], [-2.16, 6.478, 0.764], [-2.16, 10.797, 0.764], [-2.16, 15.116, 0.764], [-6.478, 10.797, 0.764], [2.16, 6.478, 0.764], [-2.16, 4.319, 2.29], [-2.16, 8.638, 2.29], [-2.16, 12.957, 2.29], [-6.478, 8.638, 2.29], [-6.478, 12.957, 2.29], [2.16, 8.638, 2.29], [-4.319, 17.276, 3.818], [0.0, 4.319, 3.818], [0.0, 8.638, 3.818], [0.0, 12.957, 3.818], [-4.319, 8.638, 3.818], [-4.319, 12.957, 3.818], [0.0, 2.16, 5.344], [0.0, 6.478, 5.344], [0.0, 10.797, 5.344], [-4.319, 6.478, 5.344], [-4.319, 10.797, 5.344], [-4.319, 15.116, 5.344], [-2.145, 15.124, 6.837], [-6.478, 10.834, 6.907], [2.154, 6.521, 6.808], [2.17, 10.834, 6.898], [-2.163, 6.469, 6.858], [-2.178, 10.716, 6.847], [-2.229, 12.903, 8.314], [1.978, 8.625, 8.362], [-6.345, 13.071, 8.383], [-1.977, 4.374, 8.469], [-6.529, 8.623, 8.438], [-2.136, 8.586, 8.462], [0.009, 12.851, 9.637], [-4.513, 16.894, 9.812], [-4.236, 13.74, 9.862], [-4.327, 8.43, 9.895], [0.269, 4.867, 10.057], [-0.058, 8.019, 10.082], [0.174, 2.228, 10.816], [-5.05, 6.148, 11.308], [0.388, 10.722, 11.332], [-3.819, 9.57, 12.282], [3.285, 7.815, 12.354], [-1.656, 2.618, 12.377], [-4.457, 13.096, 12.444], [-2.563, 6.198, 12.357], [-7.257, 10.452, 12.952], [0.739, 5.209, 12.931], [-0.304, 8.554, 12.897], [-6.396, 7.066, 13.165], [-1.065, 12.086, 13.135], [-4.471, 5.634, 13.786], [-3.306, 11.368, 13.863], [1.489, 7.322, 13.935], [0.709, 10.626, 13.923], [-2.588, 8.16, 13.87], [-5.458, 9.155, 13.97], [-6.22, 12.433, 13.969], [-1.584, 4.539, 13.921], [-4.269, 15.027, 14.036], [-0.808, 0.973, 14.058], [0.131, 3.122, 15.086], [-0.758, 6.657, 15.022], [-1.529, 10.085, 15.087], [-2.571, 13.543, 15.045], [-7.631, 8.425, 15.199], [-5.03, 10.989, 15.776], [2.695, 5.772, 15.754], [1.852, 9.214, 15.832], [-3.303, 4.081, 15.638], [-4.191, 7.533, 15.702], [1.821, 3.713, 16.801], [0.952, 7.137, 16.771], [0.143, 10.691, 16.734], [-5.076, 5.434, 16.639], [-5.896, 8.901, 16.822], [-2.797, 11.654, 16.694], [-3.666, 15.083, 16.863], [-0.194, 1.282, 16.849], [-1.07, 4.748, 16.758], [-1.915, 8.149, 16.718], [-4.576, 13.03, 17.84], [3.211, 7.814, 17.846], [-1.951, 2.691, 17.821], [-2.856, 6.08, 17.778], [-3.652, 9.543, 17.808], [-7.084, 10.434, 18.556], [0.599, 5.248, 18.514], [-0.243, 8.674, 18.486], [-1.124, 12.175, 18.454], [-6.276, 6.944, 18.525], [-6.262, 12.556, 19.596], [1.515, 7.311, 19.577], [0.627, 10.784, 19.5], [-4.535, 5.557, 19.513], [-5.359, 8.991, 19.588], [-3.366, 11.495, 19.46], [-4.227, 14.988, 19.712], [-0.693, 1.113, 19.541], [-1.642, 4.607, 19.593], [-2.507, 7.964, 19.507]]}, "structure_relaxed_in_r2scan": {"lattice_angstrom": [[4.319, 8.638, 0.0], [-8.638, 8.638, 0.0], [-1.132, 3.949, 37.407]], "species": ["Ge", "Ge", "Ge", "Ge", "Ge", "Ge", "Ge", "Ge", "Ge", "Ge", "Ir", "Ir", "Ir", "Ir", "Ir", "Ir", "Ir", "Ir", "Ir", "Ir", "Ge", "Ge", "Ge", "Ge", "Ge", "As", "As", "As", "As", "As", "In", "In", "In", "In", "In", "In", "As", "As", "As", "As", "As", "As", "In", "In", "In", "In", "In", "In", "As", "As", "As", "As", "As", "As", "In", "In", "In", "In", "In", "In", "As", "As", "As", "As", "As", "As", "In", "In", "In", "In", "In", "In", "As", "As", "As", "As", "As", "As", "In", "In", "In", "In", "In", "In", "As", "As", "As", "As", "As", "As", "In", "In", "In", "In", "In", "In", "As", "As", "As", "As", "As", "As", "In", "In", "In", "In", "In", "In", "As", "As", "As", "As", "As", "As", "In", "In", "In", "In", "In", "In", "As", "As", "As", "As", "Ge", "Ge", "Ge", "As", "Ge", "As", "Ge", "Ge", "Ge", "Ir", "Ir", "Ir", "Ir", "Ir", "Ir", "Ir", "Ir", "Ir", "Ir", "Ge", "Ge", "Ge", "Ge", "Ge", "Ge", "Ge", "Ge", "Ge", "Ge", "Ir", "Ir", "Ir", "Ir", "Ir", "Ir", "Ir", "Ir", "Ir", "Ir", "Ge", "Ge", "Ge", "Ge", "Ge", "Ge", "Ge", "Ge", "Ge", "Ge", "Ir", "Ir", "Ir", "Ir", "Ir", "Ir", "Ir", "Ir", "Ir", "Ir"], "cartesian_positions_angstrom": [[-7.359, 7.92, -16.833], [-0.42, 6.161, -16.86], [-1.303, 9.621, -16.838], [0.435, 2.752, -16.81], [-2.106, 13.066, -16.779], [-5.63, 14.021, -16.272], [-3.891, 6.962, -16.172], [-4.845, 10.56, -16.082], [-2.958, 3.563, -16.164], [2.071, 8.733, -16.091], [-1.598, 7.693, -15.09], [-3.366, 14.646, -15.062], [-0.785, 4.237, -15.071], [0.313, 10.199, -15.034], [-5.648, 8.408, -14.978], [-6.599, 12.096, -14.932], [1.215, 6.506, -14.948], [-0.004, 0.709, -14.995], [-4.788, 4.846, -14.919], [-2.5, 11.161, -14.778], [-3.399, 9.001, -14.297], [-4.312, 12.615, -14.236], [-1.703, 2.172, -14.05], [-2.524, 5.625, -14.052], [3.483, 7.28, -14.078], [-6.859, 10.044, -13.567], [-5.939, 6.479, -13.507], [0.103, 8.22, -13.49], [-0.528, 11.651, -13.272], [0.701, 4.754, -13.264], [-2.97, 10.889, -11.788], [-2.278, 6.335, -11.507], [-2.104, 2.225, -11.452], [2.96, 6.546, -11.368], [-5.794, 10.75, -11.226], [-2.688, 15.133, -11.084], [-2.235, 8.674, -10.212], [-6.456, 13.004, -9.967], [-2.22, 12.81, -9.965], [2.12, 8.657, -9.973], [-2.155, 4.298, -9.83], [-6.495, 8.674, -9.732], [-0.108, 8.628, -8.54], [0.049, 4.36, -8.386], [-0.057, 12.89, -8.395], [-4.229, 8.559, -8.405], [-4.339, 12.918, -8.362], [4.226, 8.7, -8.324], [-0.003, 2.216, -6.838], [-0.011, 6.531, -6.895], [-0.019, 10.728, -6.892], [-4.313, 6.42, -6.867], [-4.312, 10.741, -6.863], [-4.325, 15.116, -6.865], [-6.478, 6.478, -5.344], [-6.478, 10.797, -5.344], [2.16, 6.478, -5.344], [-2.16, 2.16, -5.344], [-2.16, 6.478, -5.344], [-2.16, 10.797, -5.344], [-6.478, 8.638, -3.818], [-6.478, 12.957, -3.818], [2.16, 8.638, -3.818], [-2.16, 4.319, -3.818], [-2.16, 8.638, -3.818], [-2.16, 12.957, -3.818], [0.0, 12.957, -2.29], [-4.319, 8.638, -2.29], [-4.319, 12.957, -2.29], [-4.319, 17.276, -2.29], [0.0, 4.319, -2.29], [0.0, 8.638, -2.29], [-4.319, 6.478, -0.764], [-4.319, 10.797, -0.764], [-4.319, 15.116, -0.764], [0.0, 2.16, -0.764], [0.0, 6.478, -0.764], [0.0, 10.797, -0.764], [-2.16, 2.16, 0.764], [-2.16, 6.478, 0.764], [-2.16, 10.797, 0.764], [-2.16, 15.116, 0.764], [-6.478, 10.797, 0.764], [2.16, 6.478, 0.764], [-2.16, 4.319, 2.29], [-2.16, 8.638, 2.29], [-2.16, 12.957, 2.29], [-6.478, 8.638, 2.29], [-6.478, 12.957, 2.29], [2.16, 8.638, 2.29], [-4.319, 17.276, 3.818], [0.0, 4.319, 3.818], [0.0, 8.638, 3.818], [0.0, 12.957, 3.818], [-4.319, 8.638, 3.818], [-4.319, 12.957, 3.818], [0.0, 2.16, 5.344], [0.0, 6.478, 5.344], [0.0, 10.797, 5.344], [-4.319, 6.478, 5.344], [-4.319, 10.797, 5.344], [-4.319, 15.116, 5.344], [-2.154, 15.135, 6.857], [-6.487, 10.791, 6.911], [2.172, 6.532, 6.823], [2.17, 10.862, 6.9], [-2.169, 6.465, 6.891], [-2.172, 10.673, 6.839], [-2.179, 12.876, 8.288], [2.005, 8.659, 8.346], [-6.439, 13.046, 8.375], [-1.975, 4.367, 8.498], [-6.537, 8.6, 8.486], [-2.132, 8.588, 8.481], [0.024, 12.829, 9.712], [-4.523, 17.217, 9.887], [-4.272, 13.127, 9.864], [-4.309, 8.441, 9.956], [0.234, 5.049, 10.135], [0.001, 8.067, 10.084], [0.242, 2.394, 10.832], [-5.054, 6.182, 11.29], [0.387, 10.692, 11.356], [-3.767, 9.593, 12.345], [3.315, 7.83, 12.349], [-1.62, 2.596, 12.424], [-4.49, 13.124, 12.495], [-2.516, 6.192, 12.33], [-7.238, 10.462, 12.993], [0.712, 5.211, 12.951], [-0.238, 8.592, 13.067], [-6.373, 7.094, 13.148], [-1.085, 12.108, 13.138], [-4.45, 5.63, 13.776], [-3.316, 11.434, 13.88], [1.52, 7.261, 13.945], [0.714, 10.704, 13.957], [-2.513, 8.101, 13.869], [-5.439, 9.152, 13.981], [-6.259, 12.456, 14.002], [-1.572, 4.557, 13.909], [-4.225, 15.045, 14.014], [-0.763, 0.973, 14.061], [0.139, 3.13, 15.141], [-0.708, 6.646, 15.098], [-1.56, 10.121, 15.122], [-2.492, 13.596, 15.059], [-7.607, 8.418, 15.241], [-5.018, 11.02, 15.794], [2.756, 5.785, 15.794], [1.881, 9.23, 15.837], [-3.261, 4.1, 15.691], [-4.136, 7.557, 15.731], [1.846, 3.739, 16.83], [1.003, 7.147, 16.805], [0.159, 10.696, 16.75], [-5.024, 5.47, 16.667], [-5.862, 8.926, 16.83], [-2.779, 11.72, 16.724], [-3.614, 15.066, 16.85], [-0.166, 1.291, 16.867], [-1.036, 4.762, 16.773], [-1.866, 8.192, 16.729], [-4.557, 13.035, 17.893], [3.254, 7.82, 17.854], [-1.922, 2.708, 17.844], [-2.807, 6.123, 17.801], [-3.62, 9.604, 17.809], [-7.067, 10.466, 18.57], [0.62, 5.265, 18.544], [-0.177, 8.745, 18.504], [-1.116, 12.193, 18.467], [-6.245, 6.963, 18.544], [-6.242, 12.57, 19.631], [1.558, 7.321, 19.596], [0.673, 10.882, 19.544], [-4.487, 5.566, 19.525], [-5.325, 9.03, 19.586], [-3.341, 11.484, 19.533], [-4.193, 14.978, 19.694], [-0.671, 1.117, 19.571], [-1.616, 4.625, 19.613], [-2.447, 8.039, 19.492]]}}], "notes_on_the_results": {"notes": ["in cells 1 and 2 the two interfaces together are rich in the semiconductor's anions, as the search could choose among a face's endings and add atoms; a real contact with fewer to draw on could have another barrier", "at electron barriers under 0.11 eV the Fermi level is inside r²SCAN's own conduction band, whose electrons may hold the barrier up", "the search could add or remove atoms at the chemical potentials given, as if from a reservoir, and the interface energy includes what that gained; had the two crystals been their only source, with pure elements left over, the same cells would give 1.08 J/m², or less if those elements reacted in turn"]}, "run_times": ["structure search with the learned potential PET-MAD, 2 runs (183 to 199 atoms): 988 to 1,012 s each on 16 vCPUs (AMD EPYC).", "r²SCAN relaxation in our DFT code, 2 runs (183 to 199 atoms): 708 to 803 s each on 60 vCPUs (AMD EPYC, Intel Xeon).", "r²SCAN single point in our DFT code (199 atoms): 663 s on 60 vCPUs (AMD EPYC).", "r²SCAN single point in our DFT code (183 atoms): 173 s on 60 vCPUs (AMD EPYC)."]}